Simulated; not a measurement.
{"formula": "CuAuIn2Te4", "space_group": "I-42m", "property": "lattice thermal conductivity", "of": {"temperature_K": 300}, "method": {"name": "the phonons' Boltzmann equation with three-phonon, four-phonon and isotope scattering but none by electrons, and wave-like tunnelling between branches, on forces from r²SCAN+rVV10", "program": "The DFT code, phono3py 4.13 and FourPhonon 1.3, with our own scripts for the force constants", "known_error": "In our test of r²SCAN near 300 K on 7 crystals with such strongly damped phonons, it was typically a factor of 1.4 from the measured value, and mostly too low. None of those was a metal or a magnet, or held hydrogen."}, "notes": ["Cu and Au are ordered here on sites with like surroundings, over which a real sample may mix them at random. The conductivity is the ordered model's. Scattering by disorder is left out, so the disordered alloy's may be several times lower, above all where it mixes unlike masses.", "The conductivity is a mean over directions, for the perfect lattice as it is at 0 K, whether or not that survives to this temperature.", "The force constants were fitted to the forces in 140 randomly displaced supercells, without the long-range forces of Born charges, which need a gap.", "The strongest bonds set the cubic forces' share, which says little of a loosely held atom.", "The carriers' medians are weighted by the heat that each mode carries, and that of the free path needn't be the product of the other two. These medians follow whichever modes still carry the heat, so more scattering can raise them.", "Branches are counted from the lowest at each wavevector.", "The phonons' mesh has 1,210 wavevectors, and a listed mode's share of the heat is that of all its equivalent wavevectors together. The modes nearest Γ also stand for the longer waves that the mesh misses, so their shares, and those of the lowest frequencies, depend on the mesh. The four-phonon rates are sampled at random, so the lifetime and share of a mode that is scattered mostly that way can be far off.", "Tunnelling between branches is in the conductivity, and is left out of the shares of the heat and of the medians.", "The heat capacity and the diffusivity too are the vibrations' alone.", "The supercells' electrons are smeared by 0.2 eV, which weakens any anomaly that comes from the Fermi surface.", "Wavevectors q are in the reciprocal axes of the conventional cell.", "The values leave out spin–orbit coupling.", "The remaining notes are on the crystal's structure and ground state.", "r²SCAN+rVV10 puts Cu's and Ag's filled d levels too high, so such a compound's gap is typically 0.6 to 1.1 eV too narrow, and can close."], "caution": "Some of these results are doubtful; see the notes after them.", "structure": {"cell": {"a": 6.31, "c": 12.548}, "sites": [["Cu", "2a", 0, 0, 0], ["Au", "2b", 0, 0, 0.5], ["In", "4d", 0, 0.5, 0.25], ["Te", "8i", 0.2387, 0.2387, 0.1129]], "relaxed_in": "r²SCAN+rVV10", "starting_structure": "a calculated one from the Alexandria database"}, "values": {"conductivity_W_per_m_K": 0.86, "conductivity_by_axis_W_per_m_K": {"a": 0.92, "b": 0.92, "c": 0.75}, "isotopically_pure_conductivity_W_per_m_K": 0.87, "conductivity_in_100_nm_grains_W_per_m_K": 0.69, "conductivity_by_axis_within_one_100_nm_grain_W_per_m_K": {"a": 0.75, "b": 0.75, "c": 0.57}, "frequency_below_which_heat_is_carried_in_100_nm_grains_cm-1": {"50%": 44, "90%": 74}, "percent_of_heat_by_the_lowest_three_branches_in_100_nm_grains": 26, "lattice_thermal_diffusivity_mm2_per_s": 0.67, "isochoric_heat_capacity_MJ_per_m3_K": 1.29, "heat_carriers": {"median_free_path_nm": 12, "median_speed_km_per_s": 1.4, "median_lifetime_ps": 7.6, "percent_of_heat_capacity_that_carries_half_the_heat": 1.4}, "frequency_below_which_heat_is_carried_cm-1": {"50%": 39, "90%": 70}, "percent_of_heat_by_frequency_cm-1": {"0 to 10": 18, "10 to 20": 12, "20 to 30": 6, "30 to 40": 15, "40 to 50": 18, "50 to 60": 13, "60 to 70": 7, "70 to 80": 5, "80 to 90": 1, "90 to 100": 1, "over 100": 4}, "percent_of_heat_by_branch": {"1": 17, "2": 14, "3": 6, "4": 8, "5": 7, "6": 13, "7 to 24": 34}, "modes_that_carry_the_most_heat": [{"branch": 1, "at": "q = (1/11, 0, 0)", "equivalent_wavevectors": 4, "frequency_cm-1": 9, "speed_km_per_s": 1.7, "lifetime_ps": 140, "percent_of_heat": 5.5}, {"branch": 1, "at": "q = (1/11, 0, 1/5)", "equivalent_wavevectors": 8, "frequency_cm-1": 9, "speed_km_per_s": 1.2, "lifetime_ps": 110, "percent_of_heat": 3.8}, {"branch": 3, "at": "q = (1/11, 0, 0)", "equivalent_wavevectors": 4, "frequency_cm-1": 15, "speed_km_per_s": 3.0, "lifetime_ps": 23, "percent_of_heat": 2.7}, {"branch": 2, "at": "q = (1/11, 0, 1/5)", "equivalent_wavevectors": 8, "frequency_cm-1": 13, "speed_km_per_s": 1.7, "lifetime_ps": 40, "percent_of_heat": 2.6}, {"branch": 1, "at": "q = (0, 0, 1/5)", "equivalent_wavevectors": 2, "frequency_cm-1": 10, "speed_km_per_s": 1.7, "lifetime_ps": 100, "percent_of_heat": 2.2}, {"branch": 2, "at": "q = (0, 0, 1/5)", "equivalent_wavevectors": 2, "frequency_cm-1": 10, "speed_km_per_s": 1.7, "lifetime_ps": 100, "percent_of_heat": 2.2}, {"branch": 2, "at": "q = (1/11, 0, 0)", "equivalent_wavevectors": 4, "frequency_cm-1": 9, "speed_km_per_s": 1.8, "lifetime_ps": 51, "percent_of_heat": 2.2}, {"branch": 1, "at": "q = (1/11, 1/11, 0)", "equivalent_wavevectors": 4, "frequency_cm-1": 8, "speed_km_per_s": 1.1, "lifetime_ps": 130, "percent_of_heat": 1.9}], "heat_capacity_weighted_anharmonic_linewidth_percent_of_frequency": 5.5, "cubic_forces_at_classical_thermal_displacements_percent_of_harmonic": 23, "four_phonon_percent_of_heat_carrying_phonons_scattering": 36, "tunnelling_percent_of_conductivity": 12}, "ground_state": {"method": "r²SCAN+rVV10", "program": "dft", "energy_above_hull_meV_per_atom": 25, "magnetic_order": "none"}, "notes_on_the_results": {"notes": ["In r²SCAN+rVV10 the crystal has no gap, or one of under 0.1 eV. Heat that electrons carry, which is most of a good metal's, is left out, and so is their scattering of phonons. In our test, InAs, InSb and black phosphorus, whose calculated gaps are under 0.1 eV, came within 13% of their measured conductivities. Cu, TiC and θ-TaN came within 15% of the lattice's part in published calculations that have that scattering, but W was 4 times as high. Al was about 2 to 3.5 times as high as published even without it. TiN, HfN, TaC and NbC, which were checked for their high values, were 4 to 9 times as high as published lattice parts.", "The conductivity would be 69% higher without four-phonon scattering, and unchanged in the relaxation-time approximation.", "Our own correction for the longest sound waves, which phono3py's mesh samples poorly, gives 9% of the conductivity.", "The grains' walls are taken to scatter every phonon. The conductivity in grains includes 0.10 W/(m K) of tunnelling, which was calculated again with the walls' scattering added to the modes' widths. The values by axis within one grain include tunnelling.", "Tunnelling isn't calculated again for the mean values without four-phonon scattering and with one isotope of each element, but is held at 0.10 W/(m K).", "By the fitted force constants, the lowest optical mode at Γ is 27 cm⁻¹, moving the atoms mostly along c, with 61% of its kinetic energy on Au, 23% on Te and 14% on Cu; and the lowest mode of the waves that double the cell, at the zone-boundary point q = (0, 0, 1), is 17 cm⁻¹, moving the atoms mostly along c, with 72% of its kinetic energy on Au and 20% on Te. Under 40 cm⁻¹ the fit can be off by tens of cm⁻¹, and can hide a weak instability. A mode can be low because its atoms are heavy, so these shares needn't show which atom is held most loosely.", "At 300 K its phonons are strongly damped. Heat then also shifts their frequencies, which is left out, and can change the value by a third or more.", "A separate calculation of its harmonic spectrum, by frozen waves, found no imaginary mode at its own wavevectors."]}, "run_times": {"this_property": ["Drawing of randomly displaced supercells: 1 s on 4 vCPUs (AMD EPYC).", "r²SCAN+rVV10 single point, 144 runs: from 13 s (24 atoms, 36 k-points) to 1.8 min (40 atoms, 18 k-points) on 16 vCPUs, summing to 85 min.", "phono3py and FourPhonon, phonon Boltzmann transport with three-phonon scattering and randomly sampled four-phonon processes, after a fit of force constants to given forces (8 atoms, 1,210 three-phonon q-points): 2.6 min on 16 vCPUs (Intel Xeon).", "Together these used 23 vCPU-hours."]}}